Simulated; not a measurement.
{"formula": "CoSi", "space_group": "P2_13", "property": "relaxed structure and formation energy", "method": {"name": "r²SCAN", "program": "dft", "known_error": "On alloys and other crystals with few anions or none in our tests, it missed measured formation enthalpies by 0.05 eV per atom and volumes by 1.5% on average."}, "notes": ["A learned potential took the relaxation's first steps, and DFT finished it. No distortion of lower symmetry was looked for, except any that an order of spins or orbitals brings, so the crystal may be unstable against one.", "The hull is built from a list of measured and predicted phases of these elements, in the same method. Most of those were relaxed by a learned potential and then loosely by DFT, which in a few left the potential's cell as it was.", "In our tests the cohesive energies of 22 transition metals missed by 0.4 eV per atom on average, and a compound carries its elements' errors in proportion.", "The states at the Fermi level are averaged over about 0.1 eV.", "The formation energy is relative to ferromagnetic fcc Co (lower in r²SCAN than its usual form) and diamond Si.", "r²SCAN puts the magnetic metals Cr, Fe and Co too low in energy beside many of their compounds, so one that has been made can seem unstable, most of all where that element is among its competing phases. In our tests, the formation energies of CoSb, Co₂P, Zr₂Co, HfCo₂, FeGe, FeSi and Cr₃Si lay about 0.1 to 0.2 eV per atom above measured ones, but those of Pt's alloys with Cr or Fe (CrPt₃, FePt, FePt₃ and Fe₃Pt) lay about as far below."], "values": {"formation_energy_eV_per_atom": -0.479, "energy_above_hull_meV_per_atom": 0, "cohesive_energy_eV_per_atom": 5.18, "band_gap_eV": 0.0, "states_at_fermi_level_per_eV_per_atom": 0.14, "unenhanced_sommerfeld_coefficient_mJ_per_K2_per_mol_of_atoms": 0.34, "density_g_per_cm3": 6.86, "volume_Å3_per_atom": 10.53, "magnetic_order": "none", "dimensions_of_bonding": 3, "is_polar": false, "nearest_neighbours_Å": {"Co–Si": 2.29}, "neighbours": {"Co": "7 Si (1 at 2.29, 3 at 2.31 and 3 at 2.40 Å) and 6 Co at 2.70 Å", "Si": "7 Co (1 at 2.29, 3 at 2.31 and 3 at 2.40 Å) and 6 Si at 2.71 Å"}, "lowest_mixture_of_other_formulas": [{"formula": "Co5Si3", "space_group": "Pbam", "share_of_atoms": 0.571, "formation_energy_eV_per_atom": -0.353, "structure_is_by_analogy": true}, {"formula": "CoSi2", "space_group": "Fm-3m", "share_of_atoms": 0.429, "formation_energy_eV_per_atom": -0.401, "structure_is_from": "the Materials Project"}], "energy_above_that_mixture_meV_per_atom": -105}, "measured": ["Measured at an unlisted temperature: a = 4.438 Å (Boren, Arkiv foer Kemi, Mineralogi och Geologi, A 11, 1, 1933; COD 1010036). Cells that old were often given in kX units, and so may be 0.2% too short. The relaxed volume is 3.7% smaller. In the measured cell, the relaxed fractional coordinates put every atom within 0.05 Å of its measured place.", "The measured enthalpy of formation is −0.49 ± 0.021 eV per atom, at 298 K, by Knudsen effusion mass spectrometry, taken here to be of the form with space group P2_13 (Lexa et al., Chemistry of Materials, 1996).", "The measured topological class is that of a semimetal whose bands touch, by angle-resolved photoemission, on a single crystal (Rao et al., arXiv:1901.03358, 2019).", "Measurements find no magnetic order, down to 5.5 K, by vibrating-sample magnetometry, on single crystals (Narozhnyi and Krasnorussky, arXiv:1411.6242, 2014).", "The measured bulk modulus is 207 GPa (quoted by Pshenay-Severin and Burkov, Materials, 2019).", "The measured Debye temperature is 625 K, from the elastic constants, on a single crystal (quoted by the paper “Thermodynamic, elastic, and electronic properties of substances with a chiral crystal structure: MnSi, FeSi, and CoSi”).", "The measured melting point is 1728 K (quoted by Sasmal et al., arXiv:2205.05881, 2022).", "The measured linear thermal expansion is 9.8 × 10⁻⁶/K, at 300 K, by dilatometry (quoted by Sk and Pandey, arXiv:2112.11048, 2021).", "The measured Sommerfeld coefficient is 1 mJ/K² per mole of formula units, at a low temperature, from the heat capacity, on a single crystal (Sasmal et al., arXiv:2205.05881, 2022).", "The measured elastic constants are C₁₁ = 345.3 GPa, C₁₂ = 131.3 GPa and C₄₄ = 115.9 GPa, at room temperature, on a single crystal (quoted by Yousefpour and Bhattacharya, arXiv:2612.09144, 2026).", "A measured enthalpy of formation is usually for about 298 K, and from the elements in their standard states. It includes zero-point motion and the heat that the compound and its elements take up from 0 K, which a calculated formation energy leaves out.", "Measured: Sommerfeld coefficient 0.65 mJ/(K²·mol of atoms).", "Measured: Sommerfeld coefficient 0.5 mJ/(K² mol of atoms) (at a low temperature, from the heat capacity, on a single crystal).", "Measured: density 6.56 g/cm³ (300 K).", "Measured: density 6.582 g/cm³ (X-ray).", "Measured: density 6.6 g/cm³ (cubic).", "Measured: formation enthalpy -24 kcal/mol (FeSi type).", "Measured: formation enthalpy -95 kJ/mol, or -0.49 eV per atom (give or take 0.021, at 298 K, by Knudsen effusion mass spectrometry).", "Measured: formation enthalpy -95 kJ/mol (give or take 0.021, at 298 K, by Knudsen effusion mass spectrometry)."], "structure": {"cell": {"a": 4.383}, "sites": [["Co", "4a", 0.1043, 0.1043, 0.1043], ["Si", "4a", 0.4065, 0.4065, 0.4065]], "relaxed_in": "r²SCAN", "before_relaxation": {"source": "a measured one from the Crystallography Open Database", "space_group": "P2_13", "cell": {"a": 4.438}, "sites": [["Co", "4a", 0.11, 0.11, 0.11], ["Si", "4a", 0.407, 0.407, 0.407]]}}, "notes_on_the_results": {"notes": ["Learned potentials relaxed some other structures of this formula and put them higher, and DFT didn't calculate them, so one may still be lower. The nearest are in space groups P2_1/c, Pnma and Pm-3m, and are estimated to lie about 35, 70 and 150 meV per atom higher.", "The relaxed crystal is itself among the listed phases, one from the Materials Project, and the Materials Project or the COD lists a sample in its space group.", "No lower state came from starting with parallel or opposed spins.", "It has no gap, as the valence and conduction bands overlap, by at least 0.21 eV."]}, "run_times": {"relaxation_and_ground_state": ["The learned potential PET-OMat, first guess at the structure, which DFT may not use (8 atoms): 12 s on 4 vCPUs (AMD EPYC).", "r²SCAN single point, 6 runs (8 atoms): from 4 s (432 k-points, light settings) to 82 s (432 k-points, spin-polarised, light settings) on 4 vCPUs (AMD EPYC), summing to 2.8 min.", "r²SCAN single point, 4 runs (16 atoms, spin-polarised, light settings): from 44 s to 89 s (both of those: 216 k-points) on 16 vCPUs, summing to 4.3 min.", "r²SCAN relaxation (8 atoms, 432 k-points, 5 steps): 23 s on 4 vCPUs (Intel Xeon 6975P-C).", "r²SCAN single point with band energies, 3 runs (8 atoms, 9×9×9 k-mesh): from 6 s (bands at 9 k-points) to 1.7 min (bands at 508 k-points) on 4 vCPUs, summing to 2.0 min.", "Together these used 90 vCPU-minutes."]}}